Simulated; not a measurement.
{"formula": "HgS", "space_group": "P3_221", "property": "point defect", "of": {"defect": "S on Hg's site"}, "method": {"name": "HSE06 supercell at one k-point, with the atoms relaxed from where r²SCAN+rVV10 left them after a search in PBEsol, and corrected for its size, with r²SCAN+rVV10's changes of energy in a larger supercell of 144 atoms", "program": "VASP 6.6.1, with our DFT code for the band gap and the permittivities, and pydefect 0.10.1 for the correction", "known_error": "This sort of defect wasn't checked systematically, but donors' levels deeper than 0.1 eV were 0.3 eV from measured ones on average, and anion vacancies' 0.5 eV; those tests had no larger supercell and no relaxation in the hybrid."}, "notes": ["Charges from +4 to 0 were calculated, in a supercell of 54 atoms whose images lie 12.0 Å apart. There, at one mean-value k-point, away from Γ, VASP relaxed 16 defect structures with PBEsol, and then, with r²SCAN+rVV10, the best at each charge that the defect held. A relaxation stops, often at its first step in the second functional, once it is predicted to gain under 4 meV more in the first or 8 meV in the second, and that gain is counted. One that runs out of steps may have up to 50 meV left. The size correction (after Kumagai and Oba) uses a static permittivity of 15 to 21 by axis.", "The remaining notes are on the crystal's structure and ground state.", "The gap in r²SCAN+rVV10 is typically 20 to 30% too narrow, by our tests."], "caution": "Some of these results are doubtful; see the notes after them.", "structure": {"cell": {"a": 4.161, "c": 9.534}, "sites": [["Hg", "3a", 0.2768, 0, "2/3"], ["S", "3b", 0.5076, 0, "1/6"]], "relaxed_in": "r²SCAN+rVV10", "starting_structure": "a measured one from the Crystallography Open Database"}, "values": {"host_band_gap_eV": 2.3, "stable_charges": [2, 0], "further_charges_may_be_stable": true, "transition_levels": [{"charges": "+2/0", "above_valence_band_eV": 0.53, "below_conduction_band_eV": 1.77}]}, "ground_state": {"method": "r²SCAN+rVV10", "program": "our DFT code", "energy_above_hull_meV_per_atom": 0, "magnetic_order": "none"}, "notes_on_the_results": {"notes": ["VASP then relaxed the perfect cell and three of the defect's structures in HSE06, on the same lattice but without dispersion forces. The perfect cell's atoms moved by up to 0.03 Å, which gained 0.07 eV, and the defect's structures were given the same moves beforehand. The valence-band top is the perfect cell's highest level, moved by r²SCAN's step from its k-point to the true top. The gap of 2.30 eV is HSE06's by our DFT code on r²SCAN's structure, plus the 0.09 eV by which relaxing widened it at the cell's k-point. These values leave out spin–orbit coupling, which narrows the ground state's gap by 0.02 eV.", "With r²SCAN+rVV10, VASP also relaxed the states that are stable or nearly so in a larger supercell, of 144 atoms whose images lie 15.7 Å apart, and corrected them likewise. That changed their energies by +0.03 eV at +2, +0.20 eV at +1 and +0.24 eV at 0. HSE06 wasn't run in that cell, and its energies at those charges are given the same changes. A still larger cell might move a level by up to as much again, either way.", "As the Fermi level rises through the gap, the defect's charge goes from +2 to 0. (+2/0) lies 0.53 eV above the valence-band top and 1.77 eV below the conduction-band bottom. It takes more than one electron at once (negative U), and there the charge +1 lies 0.20 eV higher. No negative state was found to be stable in the gap.", "Counting from the valence-band top, the study from r²SCAN+rVV10's energies, in HSE06's gap of 2.21 eV on r²SCAN's structure, has (+2/+1) at 0.38 eV; (+1/0) at 0.45 eV. Not all of that study's levels are settled.", "At a charge of +2, it has 3 S at 2.00 to 2.10 Å, where Hg had 2 S at 2.37 Å, and lies 0.8 Å off the site, and one S atom has moved 0.8 Å towards the defect's site. At a charge of 0, it has 2 S at 2.02 to 2.13 Å, where Hg had 2 S at 2.37 Å (of which 1 S is now 2.99 Å away), and lies 0.7 Å off the site.", "The defect's own relaxation in HSE06 gained 0.03 eV at +2, 0.04 eV at +1 and 0.02 eV at 0.", "The following capture's numbers are only for information, and aren't settled, since one of its two states isn't counted as stable. At a charge of +2 the defect can capture an electron from the conduction-band bottom, which frees 1.58 eV. The atoms then move, by 15.6 amu^½ Å in mass-weighted distance, and give 1.39 eV to phonons, so the emission peaks at 0.18 eV. Of that relaxation, 0.16 eV is the correction for the cell's size, mostly for the ions' polarisation beyond it. The motion and its forces are only those within the cell. By the forces that set off that motion, the phonons' mean energy is 20 meV, and so the Huang–Rhys factor is 69. That makes the band 0.39 eV wide at half its height in the cold, and 0.65 eV at 300 K. The two states' parabolas cross 0.01 eV up, which is the classical barrier to capture without light. Any error in HSE06's gap passes into these energies. This capture is at the level (+2/+1), 0.72 eV above the valence-band top and 1.58 eV below the conduction-band bottom. That isn't among the levels above, since the state at a charge of +1 misses being stable by 0.20 eV where it comes nearest. In that state, with one unpaired electron and 32% of the atoms' spin on one S, it has 2 S at 1.99 to 2.07 Å, where Hg had 2 S at 2.37 Å (of which 1 S is now 2.98 Å away), and lies 0.6 Å off the site.", "No run was made at a negative charge, since the search stops where PBEsol shows no level of the defect's own for more electrons, so such a state isn't ruled out.", "Places off the site weren't searched at a charge of +4, and so small an ion may lie lower at one. Only the nearest neighbours are listed, so longer bonds may be left out."]}, "run_times": {"this_property": ["Our DFT code, r²SCAN single point, 2 runs (6 atoms): 6 s (72 k-points) and 11 s (300 k-points) on 4 vCPUs (AMD EPYC).", "Our DFT code, r²SCAN single point with band energies, 4 runs (6 atoms): from 6 s (72 k-points, bands at 12 k-points) to 11 s (72 k-points, bands at 69 k-points) on 4 vCPUs (AMD EPYC), summing to 30 s.", "Our DFT code, HSE06 single point with band energies (6 atoms, 72 k-points, bands at 2 k-points): 20 s on 16 vCPUs (AMD EPYC).", "Our DFT code, r²SCAN DFPT Γ-point phonons, permittivity and Born charges with their ground state (6 atoms, 144 k-points, further k-points of its own for the field's response): 19 s on 16 vCPUs (AMD EPYC).", "pydefect, finite-size charge corrections, 19 runs: 2 to 4 s each on 4 vCPUs, summing to 44 s.", "Its runs, timed or not, include those on the perfect crystal, and the semilocal search for the defect's structures."]}}